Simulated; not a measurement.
{"property": "XPS core-level shifts at a defect", "host": "wurtzite AlN", "formula": "AlN", "space_group": "P6_3mc", "defect": "O on a site of N", "symbol": "O_N(-1)", "charge": -1, "series": ["Core-level shifts of O in wurtzite AlN", "Core-level shifts of the host's atoms around a guest on a site of N in wurtzite AlN"], "method": "Every value is calculated by DFT, and not measured, in the plane-wave PAW program VASP 6.6.1. The cell has 160 sites, on a lattice from r²SCAN in our DFT code, with one mean-value k-point, a cutoff of 410 eV and the PAW files Al_GW, N and O. The start is the lowest state of this charge in an earlier search of many sites, shapes and spins, in r²SCAN and HSE06. Its relaxation is in the meta-GGA r²SCAN, as a closed shell. That state's bonds, charges and core levels are used to choose at most three atoms, within 5.5 Å of the defect. On that structure, r²SCAN, the screened hybrid HSE06 and the GGA PBEsol give each one's binding energy as the difference of two total energies (ΔSCF), without and with a whole core hole. Its electron leaves the cell, the valence electrons relax, and the atoms and the other core electrons are held. The hole has no spin, and there is no spin–orbit coupling. Such an energy holds a constant of the PAW file, so only its shift is given, from a reference in the same supercell. Our own code aligns each cell with the perfect one by its far atoms' core levels, and takes out the potential of a charged defect's images, as Kumagai and Oba's point charges (Phys. Rev. B 89, 195205) in the crystal's calculated static permittivity. Bader charges are from critic2, with the smooth valence density summed in the whole density's basins, so they can differ from all-electron ones. The warm-ups start from neutral atoms' density, which in a charged cell draws a harmless warning from VASP's mixer (BRMIX).", "definitions": "A positive shift is to a higher binding energy. It's that between two peaks of one sample, with one Fermi level, in the limit of few defects. A defect that moves the Fermi level also moves all the peaks together, which isn't counted. A charged defect's own potential is counted, with no screening by free carriers or by a nearby defect of the other sign. The initial-state part is from the Kohn–Sham core level in the ground state, and the screening part is the rest, which is negative where the electrons screen the hole better than at the reference. The final state is the one that an SCF with a closed shell reached, and there are no satellites, widths or intensities. Few atoms lie beside a dilute defect, so a shift doesn't show that its peak could be seen. A small v is a vacancy.", "lab_check": "This method missed its lab check, whose mark was a mean miss of 25%. On 36 shifts of a host's atom with one or two known bonds changed, r²SCAN's mean miss was 0.63 eV, or 56% of the measured shifts' mean size (59% in HSE06 and 52% in PBEsol). Of the 34 that were measured at 0.3 eV or more, it gave 33 the right sign and 1 almost no shift, but it gave the smaller shift of Si–H in silicon the wrong sign. All are lines of O, C, Si, Ge or As, so no metal's line was checked, and none was measured at a lone defect in a bulk crystal. They are of the same bond at a surface, at an interface or in a film, where its strain, screening and charge differ. Our shift was too large in 13 of the 14 where our defect was charged (mostly O–H), and too small in 15 of the 22 where it was neutral. On 6 shifts between two forms of a guest, mostly in heavily doped or implanted samples, r²SCAN's mean miss was 2.55 eV (89%), with every sign right. Most of that miss is from two shifts in SiO₂ between forms of opposite charge, which it made about 2.5 times too large.", "known_error": "In our tests in r²SCAN, a cell about twice as large moved 35 shifts at 16 charged defects by a mean 0.02 eV (1.5% of their mean size) and at most 0.08, and 12 shifts at 6 neutral ones by a mean 0.04 eV (6%) and at most 0.15, at a deep defect in silicon. A cutoff of 600 eV with harder PAW files for the light elements moved 20 shifts by a mean 0.01 eV (0.7%). Like atoms' core levels in the perfect cells differ by up to 0.04 eV, and mostly by under 0.01, so a shift of under 0.1 eV means little. Searching 61 defects again, with three times the random moves, found a lower state at 7 of their 183 stable charges (4%).", "notes": ["In our tests on a few gas molecules, the frozen core of this PAW file for Al put two Al 2p shifts a mean 0.15 eV (12%) off all-electron ΔSCF's in PySCF."], "lines": [{"line": "O 1s", "atom": "O1", "which": "the defect's own O", "neighbours_in_r²SCAN": "3 Al at 1.74 to 1.83 Å", "Bader_charge_in_r²SCAN_e": -1.76, "against": "the line of O_N(+1) in the same crystal", "shift_eV": {"r²SCAN": -3.47, "HSE06": -3.46, "PBEsol": -3.23}, "agreement_between_methods": "The three methods agree on the sign. They span 0.24 eV, or 7% of their mean size.", "parts_in_r²SCAN_eV": {"initial_state": -3.43, "screening": -0.04}, "alignment_and_images_included_in_r²SCAN_eV": -0.81, "reference_sites_in_r²SCAN": [{"neighbours": "4 Al at 1.95 to 1.98 Å", "Bader_charge_e": -1.74}]}, {"line": "Al 2p", "atom": "Al2", "which": "the Al whose bonds the defect changes most, or one of several such, which is on or near a site of its own, 1.7 Å from the nearest part of the defect", "neighbours_in_r²SCAN": "1 O at 1.74 Å and 3 N at 1.87 to 1.89 Å", "Bader_charge_in_r²SCAN_e": 2.41, "against": "the line of Al in the perfect crystal", "shift_eV": {"r²SCAN": -0.39, "HSE06": -0.39, "PBEsol": -0.39}, "agreement_between_methods": "The three methods agree on the sign. They span 0.00 eV, or 0% of their mean size.", "parts_in_r²SCAN_eV": {"initial_state": -0.44, "screening": 0.05}, "alignment_and_images_included_in_r²SCAN_eV": -0.39, "reference_sites_in_r²SCAN": [{"neighbours": "4 N at 1.89 to 1.90 Å", "Bader_charge_e": 2.4}]}, {"line": "N 1s", "atom": "N17", "which": "of the N at and around the defect, the one with the largest initial-state shift, which is on or near a site of its own, 4.2 Å from the nearest part of the defect", "neighbours_in_r²SCAN": "4 Al at 1.83 to 1.91 Å", "Bader_charge_in_r²SCAN_e": -2.45, "against": "the line of N in the perfect crystal", "shift_eV": {"r²SCAN": -1.0, "HSE06": -1.01, "PBEsol": -0.92}, "agreement_between_methods": "The three methods agree on the sign. They span 0.09 eV, or 9% of their mean size.", "parts_in_r²SCAN_eV": {"initial_state": -0.89, "screening": -0.11}, "alignment_and_images_included_in_r²SCAN_eV": -0.36, "reference_sites_in_r²SCAN": [{"neighbours": "4 Al at 1.89 to 1.90 Å", "Bader_charge_e": -2.4}]}], "structure_in_r²SCAN": {"shape": "One O lies 0.91 Å from a 4-fold site of N, with 3 Al at 1.74 to 1.83 Å.", "largest_force_eV_per_Å": 0.03, "triplet_above_the_closed_shell_at_this_structure_and_k_point_eV": 1.4, "nearest_and_most_shifted_atoms": {"columns": "atom, x, y and z (Å from the defect's middle), Bader charge (e), and initial-state shift (eV; Al 2p, N 1s and O 1s) from its own site in the perfect crystal, or for one of the defect's own atoms from its reference", "rows": ["O1 0.000 0.000 0.000 -1.76 -3.43", "Al2 -0.560 0.328 -1.618 +2.41 -0.44", "Al3 -0.644 -1.323 1.085 +2.37 -0.24", "Al4 0.818 1.226 1.086 +2.36 -0.25", "N5 2.500 0.397 0.532 -2.38 -0.74", "N6 0.915 -2.361 0.533 -2.38 -0.73", "N7 -0.663 -1.479 -2.095 -2.40 -0.63", "N8 0.954 1.319 -2.093 -2.40 -0.63", "Al9 0.886 -2.297 -1.367 +2.40 -0.37", "Al10 -2.178 1.268 1.276 +1.25 -0.98", "Al11 2.441 0.391 -1.367 +2.40 -0.38", "Al12 2.453 -1.409 1.090 +2.39 -0.46", "N13 -2.163 1.255 -1.985 -2.40 -0.20", "N14 -2.182 -2.282 0.479 -2.41 -0.32", "N15 0.884 3.040 0.484 -2.41 -0.34", "N16 -0.640 -1.434 3.005 -2.43 -0.52", "N17 -2.333 1.355 3.177 -2.45 -0.89", "Al18 4.020 1.283 1.104 +2.40 -0.56", "Al19 -3.816 0.390 3.645 +2.40 -0.55"]}, "references": {"O_N(+1)": "One O lies on a 4-fold site of N, with 4 Al at 1.95 to 1.98 Å."}, "primitive_cell_Å": ["3.1071 0.0000 0.0000", "-1.5536 2.6908 0.0000", "0.0000 0.0000 4.9789"], "supercell_matrix": [[-4, 0, 0], [1, -2, 2], [2, 5, 0]], "nearest_image_Å": 12.4}, "run_times": ["r²SCAN relaxation in VASP, with core levels and a triplet's single point, 2 runs (160 atoms): 423 to 496 s each on 16 vCPUs (AMD EPYC).", "r²SCAN relaxation of the perfect cell in VASP, with core levels (160 atoms): 205 s on 16 vCPUs (AMD EPYC).", "r²SCAN single point in VASP, and its Bader charges in critic2, 3 runs (160 atoms): 189 to 245 s each on 16 vCPUs (AMD EPYC).", "r²SCAN single points without a core hole and with each, in VASP, from a semilocal warm-up, 4 runs (160 atoms): 252 to 635 s each on 16 vCPUs (AMD EPYC, Intel Xeon).", "HSE06 single point without a core hole, in VASP, from a semilocal warm-up, 3 runs (160 atoms): 359 to 627 s each on 16 vCPUs (AMD EPYC, Intel Xeon).", "HSE06 single point with a core hole, in VASP, from a semilocal warm-up, 6 runs (160 atoms): 383 to 684 s each on 16 vCPUs (AMD EPYC, Intel Xeon).", "PBEsol single points without a core hole and with each, in VASP, from a semilocal warm-up, 4 runs (160 atoms): 89 to 283 s each on 16 vCPUs (AMD EPYC, Intel Xeon).", "PBEsol single point without a core hole, in VASP, from a semilocal warm-up (160 atoms): 59 s on 16 vCPUs (Intel Xeon)."]}